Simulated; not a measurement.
{"formula": "SrFe12O19", "space_group": "P6_3/mmc", "property": "the electronic and static permittivities, Born charges and optical vibrations at Γ", "method": {"name": "the dielectric response, starting from the crystal as relaxed in B3LYP", "program": "our DFT code", "as_run": ["Our DFT code calculated the response to a field and the vibrations at Γ by perturbation theory in B3LYP, for the relaxed crystal, in its magnetic order. The force constants come from a coarser k-mesh than usual, on which soft polar vibrations come out too soft."], "in_general": "Perturbation theory gives the electronic permittivity and, except in most magnets, the Born charges. Where it can't take the ground state's functional, another stands in. Harmonic vibrations give the ions' part. Against measurements, r²SCAN's electronic permittivity was typically 5% off (HSE06's 2%), at worst 31% high or 66% low, and the top frequency 3%. Across 120 crystals, r²SCAN's static permittivity was typically 4% off below 20, and 21% above. Our DFT code gives the electrons' response and force constants. A repeat uses VASP. Our own scripts take slopes where runs give only forces or Berry phases, impose symmetry and sum rules, find the modes, and apply Gonze and Lee's formulas."}, "notes": ["Our DFT code calculated the response to a field and the vibrations at Γ by perturbation theory in B3LYP, for the relaxed crystal, in its magnetic order. The force constants come from a coarser k-mesh than usual, on which soft polar vibrations come out too soft."], "caution": "Some of these results are doubtful; see the notes after them.", "values": {"electronic_permittivity": null, "static_permittivity": null, "refractive_index": null, "birefringence": null, "lowest_optical_vibration_at_Γ_in_cm⁻¹": null, "highest_vibration_at_Γ_without_the_longitudinal_shift_in_cm⁻¹": null, "highest_vibration_at_Γ_with_the_longitudinal_shift_in_cm⁻¹": null}, "structure": {"cell": {"a": 5.921, "c": 23.267}, "sites": [["Sr", "2c", "1/3", "2/3", 0.25], ["Fe", "2a", 0, 0, 0], ["Fe", "2b", 0, 0, 0.25], ["Fe", "4f", "1/3", "2/3", 0.5265], ["Fe", "4f", "1/3", "2/3", 0.6906], ["Fe", "12k", 0.1691, 0.3382, 0.1091], ["O", "4e", 0, 0, 0.1506], ["O", "4f", "1/3", "2/3", 0.0554], ["O", "6h", 0.819, 0.638, 0.25], ["O", "12k", 0.1576, 0.3152, 0.5521], ["O", "12k", 0.4961, 0.9922, 0.151]], "relaxed_in": "B3LYP", "starting_structure": "a measured one from the Crystallography Open Database"}, "notes_on_the_results": {"notes": ["This tool's values are printed only as calculated, and are too unsure to count as results. It has a soft vibration that may be polar, which may need a finer k-mesh than is used for a cell of this size.", "Electronic permittivity ε∞, with the ions held: 6.39 in the plane of a and b and 5.56 along c, with a mean of 6.11. Well below the gap and above the vibrations, the mean gives a refractive index of 2.472, and the birefringence is 0.171, with the lower index for a field along c.", "Born charges in e, as means over directions, with their range over an element's sites: Sr +2.67, Fe +3.29 to +4.71, O −2.80 to −2.30.", "The static permittivity is too unsure to count as a result. A vibration at Γ is imaginary, at 61i cm⁻¹, so in B3LYP the crystal would distort, unless zero-point motion or heat holds it. The ions' response holds only at a minimum. Moving the atoms along the vibration at 61i cm⁻¹ would lower the space group to P6_3mc. From the electrons and the real vibrations alone, the static permittivity would be 29.9 in the plane of a and b and 24.7 along c, with a mean of 28.1.", "Optical vibrations at Γ, without the longitudinal shift, run from 61i to 714 cm⁻¹, and number 189. Other imaginary ones lie at 41i cm⁻¹. The lowest one's kinetic energy is 88% Fe, and the highest one's 99% O. With the field that a long polar wave brings, the polar vibrations reach 684 cm⁻¹ at most, so the highest frequency is still the 714 of one that isn't polar.", "By site, the lowest vibration's kinetic energy is 87% Fe2."], "on_the_method": {"caveats": ["This tool's values are printed only as calculated, and are too unsure to count as results. It has a soft vibration that may be polar, which may need a finer k-mesh than is used for a cell of this size.", "The static permittivity is too unsure to count as a result. A vibration at Γ is imaginary, at 61i cm⁻¹, so in B3LYP the crystal would distort, unless zero-point motion or heat holds it.", "Other imaginary ones lie at 41i cm⁻¹."]}}, "run_times": {"this_calculation": ["Our DFT code, B3LYP DFPT Γ-point phonons with their ground state (64 atoms, 9 k-points, spin-polarised): 4.0 h on 32 vCPUs (Intel Xeon).", "Our DFT code, B3LYP single point (64 atoms, 16 k-points, spin-polarised): 4.0 min on 16 vCPUs (Intel Xeon).", "Our DFT code, B3LYP DFPT permittivity and Born charges with their ground state (64 atoms, 16 k-points, spin-polarised): 5.0 h on 32 vCPUs (AMD EPYC).", "Together these used 288 vCPU-hours."]}}